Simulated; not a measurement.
{"pair": "Al–Ge", "atomic_numbers": [13, 32], "series": ["Short-range repulsion between Al and another atom", "Short-range repulsion between Ge and another atom"], "about": "The energy of two neutral atoms as they're pushed together, over that of the separate atoms in the same method. It sets how an ion scatters and slows in plasma etching, sputtering and implantation. Each value is that of the lowest electronic state found with the nuclei at rest. A real collision can be too fast to stay in that state, and can eject electrons, and in a solid the neighbours change the last few eV.", "method": "All-electron calculations in PySCF, spin-unrestricted, with scalar relativity (spin-free X2C), Gaussian nuclei, density fitting and no spin–orbit coupling. The basis is Dyall's uncontracted all-electron triple-zeta one, to which we added even-tempered diffuse functions, and d and f functions in its gaps. It has no counterpoise correction. Of the functionals, r²SCAN is the main one, and only ωB97M-V has a term for dispersion.", "search": "At each distance r²SCAN searched the spins and the numbers of filled σ, π, δ and φ orbitals, in the like double-zeta basis, with real orbitals and the symmetry C2v. It moved one electron at a time, tried the neighbouring distances' configurations and orbitals, and tried opposite spins on the two atoms. The other methods ranked up to twelve of its configurations within 2 eV of its lowest, in that basis. Its own lowest few and each of theirs were then run in the triple-zeta basis, where each method gives its lowest. They all start from r²SCAN's orbitals, so they can miss a state that it puts higher or lacks, as where Hartree–Fock would part the two spins further, or slide into another of the same symmetry. No solution's stability was tested, so one may be a saddle point, and too high. For each free atom, up to eight within 2 eV were run in every method. A d-block atom was also run from every high-spin filling of its s and d orbitals, and of their hybrids. Under about 100 eV, Hartree–Fock then made a like search of its own for the pair, and gives the lower of its two results. MP2 and CCSD(T) weren't run on that search's states.", "correlated_methods": "CCSD(T) is unrestricted MP2 in the triple-zeta basis, plus the difference between CCSD(T) and MP2 in the double-zeta one, without its highest empty orbitals. For the pair it's the lowest over the configurations that are lowest in r²SCAN, ωB97M-V or MP2. A run with an amplitude over 0.6 has broken down, and isn't counted, for the pair or for an atom. CCSD(T) also needs the same Hartree–Fock determinant in both bases. So under 100 eV it isn't given where a jump in the difference between their MP2 correlation energies suggests otherwise, as at about 0.2% of points. MP2 and CCSD(T) correlate the outer 33 of the 45 electrons, and are given only at distances where a gap still lies between those and the rest. In MP2 tests of four heavy pairs that freeze shallow shells, that raised the repulsion by up to 4% at 20 to 110 eV, and by up to 16% at a few eV.", "formulas": "ZBL, Kr–C and Molière aren't calculations of this pair. They're the general screened Coulomb formulas that simulators of sputtering and implantation use, with the last two on Firsov's screening length, as in SDTrimSP's manual (Mutzke et al., report IPP 2019-02).", "numerical_checks": "A sample of 89 pairs was searched again, about twice as widely. Atoms with open d shells are the hardest to search, and there is one such atom in 39 of those pairs, and two in 14. Of the sample's 1845 distances, the second search was over 0.05 eV lower at 5 (at worst by 0.08 eV, for Mg–La at 2.2 Å, or 4% of its energy of 2.11 eV), and the first at 4 (at worst by 0.12 eV, for Br–Zr at 2 Å, or 7.1% of its energy of -1.67 eV). At 24 test geometries of 12 pairs, a much finer grid, exact integrals on the same density, and dropping fewer nearly dependent functions each moved r²SCAN's repulsion by at most 0.004 eV, and at most 0.7%.", "lab_check": "This sort of pair hasn't been checked against measurements, which we have only for pairs of noble gases. Pairs of noble gases missed our check against 26 curves of 14 pairs, which were fitted to the scattering of fast beams between 1954 and 1974, and mostly come from one review (Leonas, Sov. Phys. Usp. 15, 266 (1973)). At the middles of those curves, from 0.4 to 78 eV, r²SCAN's closest approach is off by a mean 5.4% (the mark was 5%, the signed mean is +3.7% and the worst 13%), CCSD(T)'s by 5.4% and the ZBL formula's by 9.7%. In its changes between pairs, of a mean 0.61 Å, r²SCAN is off by 21% (the mark was a third), with the right sign in 219 of the 222 over 0.1 Å.", "free_atoms_in_r²SCAN": {"Al": {"spin": 1, "highest_filled_level_eV": -3.33}, "Ge": {"spin": 2, "highest_filled_level_eV": -4.69}}, "energies_eV": [{"distance_Å": 0.2, "r²SCAN": 7954.8, "LDA": 7939.4, "PBE0": 7951.9, "ωB97M-V": 7956.0, "Hartree–Fock": 7960.4, "MP2": 7956.9, "CCSD(T)": 7956.7, "ZBL": 7848.0, "Kr–C": 7938.9, "Molière": 7679.2}, {"distance_Å": 0.25, "r²SCAN": 4995.1, "LDA": 4982.8, "PBE0": 4993.1, "ωB97M-V": 4996.3, "Hartree–Fock": 5001.2, "MP2": 4997.3, "CCSD(T)": 4997.1, "ZBL": 4885.7, "Kr–C": 5003.0, "Molière": 4921.7}, {"distance_Å": 0.3, "r²SCAN": 3267.0, "LDA": 3256.6, "PBE0": 3266.0, "ωB97M-V": 3268.4, "Hartree–Fock": 3275.0, "MP2": 3268.9, "CCSD(T)": 3269.4, "ZBL": 3216.0, "Kr–C": 3335.0, "Molière": 3365.8}, {"distance_Å": 0.35, "r²SCAN": 2208.9, "LDA": 2199.9, "PBE0": 2208.0, "ωB97M-V": 2210.1, "Hartree–Fock": 2215.7, "MP2": 2210.5, "CCSD(T)": 2210.8, "ZBL": 2206.0, "Kr–C": 2312.9, "Molière": 2409.8}, {"distance_Å": 0.4, "r²SCAN": 1541.4, "LDA": 1533.8, "PBE0": 1540.4, "ωB97M-V": 1542.3, "Hartree–Fock": 1545.9, "MP2": 1542.4, "CCSD(T)": 1542.5, "ZBL": 1562.8, "Kr–C": 1652.6, "Molière": 1783.5}, {"distance_Å": 0.45, "r²SCAN": 1112.2, "LDA": 1105.6, "PBE0": 1111.3, "ωB97M-V": 1113.1, "Hartree–Fock": 1115.9, "MP2": 1112.9, "CCSD(T)": 1113.0, "ZBL": 1136.4, "Kr–C": 1209.1, "Molière": 1352.6}, {"distance_Å": 0.5, "r²SCAN": 828.0, "LDA": 822.2, "PBE0": 827.4, "ωB97M-V": 828.9, "Hartree–Fock": 831.7, "MP2": 828.8, "CCSD(T)": 828.8, "ZBL": 844.2, "Kr–C": 902.0, "Molière": 1044.8}, {"distance_Å": 0.6, "r²SCAN": 484.8, "LDA": 479.9, "PBE0": 484.8, "ωB97M-V": 485.8, "Hartree–Fock": 490.2, "MP2": 485.6, "CCSD(T)": 486.2, "ZBL": 490.2, "Kr–C": 526.3, "Molière": 648.1}, {"distance_Å": 0.7, "r²SCAN": 281.1, "LDA": 277.7, "PBE0": 281.3, "ωB97M-V": 281.9, "Hartree–Fock": 284.9, "MP2": 281.3, "CCSD(T)": 281.8, "ZBL": 299.7, "Kr–C": 322.7, "Molière": 416.5}, {"distance_Å": 0.8, "r²SCAN": 165.6, "LDA": 163.2, "PBE0": 166.0, "ωB97M-V": 166.4, "Hartree–Fock": 168.3, "MP2": 165.7, "CCSD(T)": 166.0, "ZBL": 190.5, "Kr–C": 205.5, "Molière": 274.1}, {"distance_Å": 0.9, "r²SCAN": 101.7, "LDA": 99.91, "PBE0": 102.2, "ωB97M-V": 102.5, "Hartree–Fock": 104.2, "MP2": 101.9, "CCSD(T)": 102.2, "ZBL": 124.7, "Kr–C": 134.9, "Molière": 183.5}, {"distance_Å": 1.0, "r²SCAN": 65.34, "LDA": 63.86, "PBE0": 65.86, "ωB97M-V": 66.04, "Hartree–Fock": 67.71, "MP2": 65.53, "CCSD(T)": 65.85, "ZBL": 83.59, "Kr–C": 90.6, "Molière": 124.5}, {"distance_Å": 1.1, "r²SCAN": 43.48, "LDA": 42.21, "PBE0": 43.99, "ωB97M-V": 44.1, "Hartree–Fock": 45.84, "MP2": 43.72, "CCSD(T)": 44.03, "ZBL": 57.17, "Kr–C": 61.98, "Molière": 85.31}, {"distance_Å": 1.2, "r²SCAN": 29.49, "LDA": 28.25, "PBE0": 29.93, "ωB97M-V": 30.0, "Hartree–Fock": 31.93, "MP2": 29.72, "CCSD(T)": 29.98, "ZBL": 39.78, "Kr–C": 43.02, "Molière": 58.96}, {"distance_Å": 1.3, "r²SCAN": 19.85, "LDA": 18.71, "PBE0": 20.26, "ωB97M-V": 20.33, "Hartree–Fock": 22.37, "MP2": 20.21, "CCSD(T)": 20.37, "ZBL": 28.11, "Kr–C": 30.21, "Molière": 41.03}, {"distance_Å": 1.4, "r²SCAN": 13.09, "LDA": 12.02, "PBE0": 13.46, "ωB97M-V": 13.55, "Hartree–Fock": 15.53, "MP2": 13.57, "CCSD(T)": 13.6, "ZBL": 20.15, "Kr–C": 21.41, "Molière": 28.72}, {"distance_Å": 1.5, "r²SCAN": 8.257, "LDA": 7.262, "PBE0": 8.603, "ωB97M-V": 8.715, "Hartree–Fock": 10.58, "MP2": 8.449, "CCSD(T)": 8.699, "ZBL": 14.63, "Kr–C": 15.28, "Molière": 20.21}, {"distance_Å": 1.6, "r²SCAN": 4.818, "LDA": 3.894, "PBE0": 5.141, "ωB97M-V": 5.275, "Hartree–Fock": 7.003, "MP2": 4.982, "CCSD(T)": 5.224, "ZBL": 10.75, "Kr–C": 10.98, "Molière": 14.29}, {"distance_Å": 1.8, "r²SCAN": 0.745, "LDA": -0.051, "PBE0": 1.033, "ωB97M-V": 1.199, "Hartree–Fock": 2.596, "MP2": 0.897, "CCSD(T)": 1.086, "ZBL": 5.997, "Kr–C": 5.752, "Molière": 7.219}, {"distance_Å": 2.0, "r²SCAN": -1.319, "LDA": -1.821, "PBE0": -1.132, "ωB97M-V": -0.93, "Hartree–Fock": 0.032, "MP2": -1.142, "CCSD(T)": -0.969, "ZBL": 3.475, "Kr–C": 3.059, "Molière": 3.693}, {"distance_Å": 2.2, "r²SCAN": -2.343, "LDA": -2.775, "PBE0": -2.168, "ωB97M-V": -1.963, "Hartree–Fock": -1.113, "MP2": -2.133, "CCSD(T)": -1.997, "ZBL": 2.078, "Kr–C": 1.645, "Molière": 1.909}], "closest_approach": {"about": "The turning point of a head-on collision with that energy in the centre-of-mass frame, by interpolating each method's energies.", "values": [{"energy_eV": 1, "distance_Å": {"r²SCAN": 1.782, "LDA": 1.729, "PBE0": 1.802, "ωB97M-V": 1.814, "Hartree–Fock": 1.907, "MP2": 1.793, "CCSD(T)": 1.806, "ZBL": 2.503, "Kr–C": 2.363, "Molière": 2.398}, "formulas'_errors_in_%_of_r²SCAN's_distance": {"ZBL": 40.5, "Kr–C": 32.6, "Molière": 34.6}, "of_the_methods_but_Hartree–Fock": {"spread_in_%_of_r²SCAN's_distance": 4.8, "against_ZBL": "all stop the atoms closer together"}}, {"energy_eV": 3, "distance_Å": {"r²SCAN": 1.673, "LDA": 1.634, "PBE0": 1.687, "ωB97M-V": 1.695, "Hartree–Fock": 1.776, "MP2": 1.68, "CCSD(T)": 1.69, "ZBL": 2.056, "Kr–C": 2.006, "Molière": 2.063}, "formulas'_errors_in_%_of_r²SCAN's_distance": {"ZBL": 22.9, "Kr–C": 19.9, "Molière": 23.3}, "of_the_methods_but_Hartree–Fock": {"spread_in_%_of_r²SCAN's_distance": 3.6, "against_ZBL": "all stop the atoms closer together"}}, {"energy_eV": 10, "distance_Å": {"r²SCAN": 1.46, "LDA": 1.438, "PBE0": 1.468, "ωB97M-V": 1.47, "Hartree–Fock": 1.514, "MP2": 1.466, "CCSD(T)": 1.47, "ZBL": 1.624, "Kr–C": 1.629, "Molière": 1.704}, "formulas'_errors_in_%_of_r²SCAN's_distance": {"ZBL": 11.2, "Kr–C": 11.6, "Molière": 16.7}, "of_the_methods_but_Hartree–Fock": {"spread_in_%_of_r²SCAN's_distance": 2.2, "against_ZBL": "all stop the atoms closer together"}}, {"energy_eV": 30, "distance_Å": {"r²SCAN": 1.196, "LDA": 1.185, "PBE0": 1.199, "ωB97M-V": 1.2, "Hartree–Fock": 1.218, "MP2": 1.198, "CCSD(T)": 1.2, "ZBL": 1.281, "Kr–C": 1.302, "Molière": 1.388}, "formulas'_errors_in_%_of_r²SCAN's_distance": {"ZBL": 7.1, "Kr–C": 8.9, "Molière": 16.1}, "of_the_methods_but_Hartree–Fock": {"spread_in_%_of_r²SCAN's_distance": 1.2, "against_ZBL": "all stop the atoms closer together"}}, {"energy_eV": 100, "distance_Å": {"r²SCAN": 0.904, "LDA": 0.9, "PBE0": 0.905, "ωB97M-V": 0.905, "Hartree–Fock": 0.909, "MP2": 0.904, "CCSD(T)": 0.905, "ZBL": 0.954, "Kr–C": 0.975, "Molière": 1.058}, "formulas'_errors_in_%_of_r²SCAN's_distance": {"ZBL": 5.6, "Kr–C": 7.9, "Molière": 17.0}, "of_the_methods_but_Hartree–Fock": {"spread_in_%_of_r²SCAN's_distance": 0.6, "against_ZBL": "all stop the atoms closer together"}}, {"energy_eV": 300, "distance_Å": {"r²SCAN": 0.688, "LDA": 0.686, "PBE0": 0.688, "ωB97M-V": 0.688, "Hartree–Fock": 0.69, "MP2": 0.688, "CCSD(T)": 0.688, "ZBL": 0.7, "Kr–C": 0.716, "Molière": 0.778}, "formulas'_errors_in_%_of_r²SCAN's_distance": {"ZBL": 1.7, "Kr–C": 4.0, "Molière": 13.1}, "of_the_methods_but_Hartree–Fock": {"spread_in_%_of_r²SCAN's_distance": 0.4, "against_ZBL": "all stop the atoms closer together"}}, {"energy_eV": 1000, "distance_Å": {"r²SCAN": 0.4675, "LDA": 0.4665, "PBE0": 0.4674, "ωB97M-V": 0.4677, "Hartree–Fock": 0.4681, "MP2": 0.4677, "CCSD(T)": 0.4677, "ZBL": 0.4711, "Kr–C": 0.4821, "Molière": 0.509}, "formulas'_errors_in_%_of_r²SCAN's_distance": {"ZBL": 0.8, "Kr–C": 3.1, "Molière": 8.8}, "of_the_methods_but_Hartree–Fock": {"spread_in_%_of_r²SCAN's_distance": 0.3, "against_ZBL": "all stop the atoms closer together"}}, {"energy_eV": 3000, "distance_Å": {"r²SCAN": 0.3106, "LDA": 0.3102, "PBE0": 0.3105, "ωB97M-V": 0.3106, "Hartree–Fock": 0.3109, "MP2": 0.3106, "CCSD(T)": 0.3107, "ZBL": 0.3089, "Kr–C": 0.314, "Molière": 0.3166}, "formulas'_errors_in_%_of_r²SCAN's_distance": {"ZBL": -0.6, "Kr–C": 1.1, "Molière": 1.9}, "of_the_methods_but_Hartree–Fock": {"spread_in_%_of_r²SCAN's_distance": 0.2, "against_ZBL": "all stop the atoms farther apart"}}]}, "momentum_transfer_cross_section": {"about": "The classical scattering integral of 1 − cos θ over the impact area, at that energy in the centre-of-mass frame, by our own quadrature. A calculated curve counts only where it's positive, so the pair's attraction is left out. The nuclear stopping is the energy that the moving atom loses to one at rest, integrated over the impact area, and so is that area times half its loss in a head-on collision. It's for the elements' mean masses, and leaves out electronic stopping.", "values": [{"energy_eV": 100, "area_Å²": {"r²SCAN": 3.09, "LDA": 3.06, "PBE0": 3.1, "ωB97M-V": 3.1, "Hartree–Fock": 3.14, "MP2": 3.09, "CCSD(T)": 3.1, "ZBL": 3.44, "Kr–C": 3.59, "Molière": 4.19}, "formulas'_errors_in_%_of_r²SCAN's_area": {"ZBL": 11.6, "Kr–C": 16.4, "Molière": 35.6}, "nuclear_stopping": {"Al on Ge": {"energy_in_the_laboratory_eV": 137, "eV_Å²": {"r²SCAN": 167.0, "ZBL": 187.0}}, "Ge on Al": {"energy_in_the_laboratory_eV": 369, "eV_Å²": {"r²SCAN": 450.0, "ZBL": 502.0}}}}, {"energy_eV": 300, "area_Å²": {"r²SCAN": 1.8, "LDA": 1.79, "PBE0": 1.8, "ωB97M-V": 1.8, "Hartree–Fock": 1.81, "MP2": 1.8, "CCSD(T)": 1.8, "ZBL": 1.92, "Kr–C": 2.01, "Molière": 2.38}, "formulas'_errors_in_%_of_r²SCAN's_area": {"ZBL": 6.8, "Kr–C": 11.7, "Molière": 32.6}, "nuclear_stopping": {"Al on Ge": {"energy_in_the_laboratory_eV": 411, "eV_Å²": {"r²SCAN": 292.0, "ZBL": 312.0}}, "Ge on Al": {"energy_in_the_laboratory_eV": 1108, "eV_Å²": {"r²SCAN": 787.0, "ZBL": 840.0}}}}, {"energy_eV": 1000, "area_Å²": {"r²SCAN": 0.904, "LDA": 0.9, "PBE0": 0.904, "ωB97M-V": 0.905, "Hartree–Fock": 0.908, "MP2": 0.905, "CCSD(T)": 0.905, "ZBL": 0.914, "Kr–C": 0.958, "Molière": 1.1}, "formulas'_errors_in_%_of_r²SCAN's_area": {"ZBL": 1.0, "Kr–C": 5.9, "Molière": 22.1}, "nuclear_stopping": {"Al on Ge": {"energy_in_the_laboratory_eV": 1371, "eV_Å²": {"r²SCAN": 490.0, "ZBL": 495.0}}, "Ge on Al": {"energy_in_the_laboratory_eV": 3692, "eV_Å²": {"r²SCAN": 1320.0, "ZBL": 1330.0}}}}, {"energy_eV": 3000, "area_Å²": {"r²SCAN": 0.416, "LDA": 0.414, "PBE0": 0.416, "ωB97M-V": 0.416, "Hartree–Fock": 0.417, "MP2": 0.416, "CCSD(T)": 0.416, "ZBL": 0.416, "Kr–C": 0.434, "Molière": 0.463}, "formulas'_errors_in_%_of_r²SCAN's_area": {"ZBL": 0.1, "Kr–C": 4.3, "Molière": 11.3}, "nuclear_stopping": {"Al on Ge": {"energy_in_the_laboratory_eV": 4114, "eV_Å²": {"r²SCAN": 676.0, "ZBL": 677.0}}, "Ge on Al": {"energy_in_the_laboratory_eV": 11076, "eV_Å²": {"r²SCAN": 1820.0, "ZBL": 1820.0}}}}]}, "electronic_states": {"about": "In r²SCAN. The screening is the energy as a share of the bare nuclei's repulsion. The spin is the excess of electrons with one spin over those with the other, or 2S. Where S² is well over S(S + 1), the determinant mixes several spin states, and its spin needn't be the true ground state's. Other methods' spins are given where their lowest configuration's differs. A dipole is positive if the second atom's end is. The next configuration's energy is over the lowest's, and is given only where one that was run lies within 1 eV. It has to differ in its numbers of σ, π, δ or φ electrons, or of doubly filled orbitals.", "values": [{"distance_Å": 0.2, "screening": 0.266, "electrons": "20 σ, 20 π, 5 δ", "spin": 3, "S²": 3.75, "highest_filled_level_eV": -4.27, "dipole_D": -0.13, "spin_in_other_methods": {"LDA": 1}, "next_configuration_eV": 0.65, "starts_tried": 13}, {"distance_Å": 0.25, "screening": 0.208, "electrons": "21 σ, 20 π, 4 δ", "spin": 1, "S²": 0.75, "highest_filled_level_eV": -3.65, "dipole_D": -0.55, "starts_tried": 8}, {"distance_Å": 0.3, "screening": 0.164, "electrons": "21 σ, 20 π, 4 δ", "spin": 1, "S²": 0.75, "highest_filled_level_eV": -3.07, "dipole_D": 0.27, "starts_tried": 8}, {"distance_Å": 0.35, "screening": 0.129, "electrons": "21 σ, 20 π, 4 δ", "spin": 1, "S²": 0.75, "highest_filled_level_eV": -2.58, "dipole_D": 0.59, "next_configuration_eV": 0.92, "starts_tried": 8}, {"distance_Å": 0.4, "screening": 0.103, "electrons": "21 σ, 20 π, 4 δ", "spin": 1, "S²": 0.75, "highest_filled_level_eV": -2.54, "dipole_D": 0.34, "starts_tried": 8}, {"distance_Å": 0.45, "screening": 0.0835, "electrons": "21 σ, 20 π, 4 δ", "spin": 1, "S²": 0.76, "highest_filled_level_eV": -2.95, "dipole_D": 0.59, "starts_tried": 6}, {"distance_Å": 0.5, "screening": 0.0691, "electrons": "21 σ, 20 π, 4 δ", "spin": 1, "S²": 0.76, "highest_filled_level_eV": -4.04, "dipole_D": 0.72, "starts_tried": 5}, {"distance_Å": 0.6, "screening": 0.0486, "electrons": "21 σ, 20 π, 4 δ", "spin": 1, "S²": 0.76, "highest_filled_level_eV": -6.95, "dipole_D": -1.28, "starts_tried": 5}, {"distance_Å": 0.7, "screening": 0.0328, "electrons": "21 σ, 20 π, 4 δ", "spin": 1, "S²": 0.76, "highest_filled_level_eV": -7.02, "dipole_D": -0.37, "starts_tried": 6}, {"distance_Å": 0.8, "screening": 0.0221, "electrons": "21 σ, 20 π, 4 δ", "spin": 1, "S²": 0.76, "highest_filled_level_eV": -7.09, "dipole_D": -0.48, "starts_tried": 6}, {"distance_Å": 0.9, "screening": 0.0153, "electrons": "21 σ, 20 π, 4 δ", "spin": 1, "S²": 0.76, "highest_filled_level_eV": -6.71, "dipole_D": -0.68, "next_configuration_eV": 0.87, "starts_tried": 6}, {"distance_Å": 1.0, "screening": 0.0109, "electrons": "21 σ, 20 π, 4 δ", "spin": 1, "S²": 0.76, "highest_filled_level_eV": -6.43, "dipole_D": -0.86, "next_configuration_eV": 0.53, "starts_tried": 6}, {"distance_Å": 1.1, "screening": 0.00798, "electrons": "21 σ, 20 π, 4 δ", "spin": 1, "S²": 0.76, "highest_filled_level_eV": -6.18, "dipole_D": -1.01, "next_configuration_eV": 0.23, "starts_tried": 6}, {"distance_Å": 1.2, "screening": 0.00591, "electrons": "22 σ, 19 π, 4 δ", "spin": 1, "S²": 0.76, "highest_filled_level_eV": -6.27, "dipole_D": -0.4, "next_configuration_eV": 0.09, "starts_tried": 8}, {"distance_Å": 1.3, "screening": 0.00431, "electrons": "22 σ, 19 π, 4 δ", "spin": 1, "S²": 0.77, "highest_filled_level_eV": -6.0, "dipole_D": -0.58, "next_configuration_eV": 0.43, "starts_tried": 8}, {"distance_Å": 1.4, "screening": 0.00306, "electrons": "22 σ, 19 π, 4 δ", "spin": 1, "S²": 0.77, "highest_filled_level_eV": -5.73, "dipole_D": -0.78, "next_configuration_eV": 0.8, "starts_tried": 10}, {"distance_Å": 1.5, "screening": 0.00207, "electrons": "22 σ, 19 π, 4 δ", "spin": 1, "S²": 0.77, "highest_filled_level_eV": -5.47, "dipole_D": -0.99, "starts_tried": 12}, {"distance_Å": 1.6, "screening": 0.00129, "electrons": "22 σ, 19 π, 4 δ", "spin": 1, "S²": 0.78, "highest_filled_level_eV": -5.24, "dipole_D": -1.18, "starts_tried": 12}, {"distance_Å": 1.8, "screening": 0.000224, "electrons": "22 σ, 19 π, 4 δ", "spin": 1, "S²": 0.79, "highest_filled_level_eV": -4.85, "dipole_D": -1.46, "spin_in_other_methods": {"Hartree–Fock": 3}, "next_configuration_eV": 0.35, "starts_tried": 15}, {"distance_Å": 2.0, "screening": -0.00044, "electrons": "23 σ, 18 π, 4 δ", "spin": 3, "S²": 3.75, "highest_filled_level_eV": -4.74, "dipole_D": -0.68, "next_configuration_eV": 0.28, "starts_tried": 14}, {"distance_Å": 2.2, "screening": -0.000861, "electrons": "23 σ, 18 π, 4 δ", "spin": 3, "S²": 3.75, "highest_filled_level_eV": -4.9, "dipole_D": -0.86, "next_configuration_eV": 0.74, "starts_tried": 16}]}, "convergence_with_the_basis": [{"distance_Å": 0.3, "r²SCAN_eV": {"double_zeta": 3314.9, "triple_zeta": 3267.0, "quadruple_zeta": 3263.6}, "triple_over_quadruple_in_%": 0.1}, {"distance_Å": 0.7, "r²SCAN_eV": {"double_zeta": 282.9, "triple_zeta": 281.1, "quadruple_zeta": 280.9}, "triple_over_quadruple_in_%": 0.1}, {"distance_Å": 1.2, "r²SCAN_eV": {"double_zeta": 29.73, "triple_zeta": 29.49, "quadruple_zeta": 29.41}, "triple_over_quadruple_in_%": 0.3}, {"distance_Å": 1.6, "r²SCAN_eV": {"double_zeta": 4.909, "triple_zeta": 4.818, "quadruple_zeta": 4.801}, "triple_over_quadruple_in_%": 0.4}], "against_VASP": {"about": "How close VASP's PAW files can come. These are other runs than those above: r²SCAN without spin and with Fermi smearing of 0.3 eV, for the pair and its atoms, so that both codes treat spin and occupations alike. The values are free energies. VASP had its PBE-made files, a cubic box of 11 Å and the stated cutoff. Its error is against PySCF with all electrons, and includes those of its frozen cores, its overlapping spheres, its cutoff and its box, and that of PySCF's basis. The box's reached 3.5% in tests with Cs, at 3 eV. VASP's error is given as a percentage only where the all-electron repulsion is over 3 eV. A null is a run that didn't converge or finish, as VASP's may not where its spheres overlap far.", "values": [{"distance_Å": 0.8, "all_electrons_eV": 165.8, "VASP_eV": {"Al and Ge at 400 eV": 85.37, "Al and Ge_d at 400 eV": 73.33, "Al_sv_GW and Ge_sv_GW at 900 eV": null}, "error_in_%": {"Al and Ge at 400 eV": -48.5, "Al and Ge_d at 400 eV": -55.8}}, {"distance_Å": 0.9, "all_electrons_eV": 101.9, "VASP_eV": {"Al and Ge at 400 eV": 64.33, "Al and Ge_d at 400 eV": 54.38, "Al_sv_GW and Ge_sv_GW at 900 eV": null}, "error_in_%": {"Al and Ge at 400 eV": -36.9, "Al and Ge_d at 400 eV": -46.6}}, {"distance_Å": 1.0, "all_electrons_eV": 65.41, "VASP_eV": {"Al and Ge at 400 eV": 48.43, "Al and Ge_d at 400 eV": 42.61, "Al_sv_GW and Ge_sv_GW at 900 eV": 50.74}, "error_in_%": {"Al and Ge at 400 eV": -26.0, "Al and Ge_d at 400 eV": -34.9, "Al_sv_GW and Ge_sv_GW at 900 eV": -22.4}}, {"distance_Å": 1.1, "all_electrons_eV": 43.4, "VASP_eV": {"Al and Ge at 400 eV": 36.1, "Al and Ge_d at 400 eV": 33.84, "Al_sv_GW and Ge_sv_GW at 900 eV": 38.73}, "error_in_%": {"Al and Ge at 400 eV": -16.8, "Al and Ge_d at 400 eV": -22.0, "Al_sv_GW and Ge_sv_GW at 900 eV": -10.8}}, {"distance_Å": 1.2, "all_electrons_eV": 29.3, "VASP_eV": {"Al and Ge at 400 eV": 26.36, "Al and Ge_d at 400 eV": 26.15, "Al_sv_GW and Ge_sv_GW at 900 eV": 29.14}, "error_in_%": {"Al and Ge at 400 eV": -10.0, "Al and Ge_d at 400 eV": -10.7, "Al_sv_GW and Ge_sv_GW at 900 eV": -0.5}}, {"distance_Å": 1.3, "all_electrons_eV": 19.75, "VASP_eV": {"Al and Ge at 400 eV": 18.63, "Al and Ge_d at 400 eV": 19.18, "Al_sv_GW and Ge_sv_GW at 900 eV": 20.26}, "error_in_%": {"Al and Ge at 400 eV": -5.6, "Al and Ge_d at 400 eV": -2.9, "Al_sv_GW and Ge_sv_GW at 900 eV": 2.6}}, {"distance_Å": 1.4, "all_electrons_eV": 13.02, "VASP_eV": {"Al and Ge at 400 eV": 12.61, "Al and Ge_d at 400 eV": 13.18, "Al_sv_GW and Ge_sv_GW at 900 eV": 13.34}, "error_in_%": {"Al and Ge at 400 eV": -3.2, "Al and Ge_d at 400 eV": 1.2, "Al_sv_GW and Ge_sv_GW at 900 eV": 2.4}}, {"distance_Å": 1.5, "all_electrons_eV": 8.209, "VASP_eV": {"Al and Ge at 400 eV": 8.054, "Al and Ge_d at 400 eV": 8.399, "Al_sv_GW and Ge_sv_GW at 900 eV": 8.362}, "error_in_%": {"Al and Ge at 400 eV": -1.9, "Al and Ge_d at 400 eV": 2.3, "Al_sv_GW and Ge_sv_GW at 900 eV": 1.9}}, {"distance_Å": 1.6, "all_electrons_eV": 4.771, "VASP_eV": {"Al and Ge at 400 eV": 4.718, "Al and Ge_d at 400 eV": 4.856, "Al_sv_GW and Ge_sv_GW at 900 eV": 4.84}, "error_in_%": {"Al and Ge at 400 eV": -1.1, "Al and Ge_d at 400 eV": 1.8, "Al_sv_GW and Ge_sv_GW at 900 eV": 1.5}}, {"distance_Å": 1.8, "all_electrons_eV": 0.661, "VASP_eV": {"Al and Ge at 400 eV": 0.672, "Al and Ge_d at 400 eV": 0.65, "Al_sv_GW and Ge_sv_GW at 900 eV": 0.68}}, {"distance_Å": 2.0, "all_electrons_eV": -1.258, "VASP_eV": {"Al and Ge at 400 eV": -1.246, "Al and Ge_d at 400 eV": -1.27, "Al_sv_GW and Ge_sv_GW at 900 eV": -1.252}}]}, "run_times": ["a free atom's levels in PySCF, in r²SCAN and then Hartree–Fock, to choose its frozen core, 2 runs (1 atoms): 2 to 3 s each on 16 vCPUs (AMD EPYC).", "all-electron runs of a free atom in PySCF: a search of its configurations in r²SCAN, and then LDA, PBE0, ωB97M-V, Hartree–Fock, MP2 and CCSD(T), 2 runs (1 atoms): 10 to 30 s each on 16 vCPUs (AMD EPYC).", "all-electron runs of the pair at each distance in PySCF: a search of its configurations in r²SCAN, and then LDA, PBE0, ωB97M-V, Hartree–Fock, MP2 and CCSD(T) (2 atoms): 2,638 s on 32 vCPUs (AMD EPYC).", "a search of the pair's configurations, in all-electron Hartree–Fock in PySCF (2 atoms): 293 s on 16 vCPUs (AMD EPYC).", "all-electron r²SCAN single points without spin in PySCF, of the pair and its atoms (2 atoms): 36 s on 16 vCPUs (AMD EPYC)."]}